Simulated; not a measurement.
{"formula": "AgZn2AlS4", "space_group": "I-42m", "property": "Seebeck coefficient against doping and temperature", "of": {"carriers": "holes"}, "method": {"name": "Boltzmann equation at a constant relaxation time, on r²SCAN's bands with spin–orbit coupling", "program": "The DFT code and BoltzTraP2 26.3.1"}, "notes": ["BoltzTraP2 interpolated the bands from 169 k-points that symmetry leaves distinct, and misses further points near the edges by about 2 meV.", "Each mass is that of one parabolic band with as many holes and the same conductivity or Seebeck coefficient.", "The values without an axis are for grains of all orientations side by side.", "While one sign of carrier conducts, the coefficient depends on how the relaxation time changes with energy, and not on its length. The second set of values has scattering in proportion to the density of states, which in doped crystals missed measurements by more, nearly always falling short, and sometimes had the wrong sign.", "Doping only moves the Fermi level in the static crystal's bands, which is crude at 10²¹ per cm³. Phonon drag and polarons are left out, and whether the crystal can be so doped or so heated isn't calculated.", "The remaining notes are on the crystal's structure and ground state.", "r²SCAN puts Cu's and Ag's filled d levels too high, so such a compound's gap is typically 0.6 to 1.1 eV too narrow, and can close."], "caution": "Some of these results are doubtful; see the notes after them.", "values": {"net_doping_per_cm3": [1e+18, 1e+19, 1e+20, 1e+21], "seebeck_coefficient_microvolt_per_K": {"300 K": [669, 473, 292, 146], "600 K": [797, 599, 402, 214], "900 K": [845, 647, 449, 254]}, "seebeck_coefficient_with_scattering_by_density_of_states_microvolt_per_K": {"300 K": [496, 300, 127, 33], "600 K": [675, 477, 284, 132], "900 K": [780, 582, 386, 214]}, "seebeck_coefficient_by_axis_microvolt_per_K": {"a": {"300 K": [688, 491, 306, 151], "600 K": [805, 607, 410, 220], "900 K": [853, 655, 457, 262]}, "c": {"300 K": [636, 440, 267, 135], "600 K": [779, 581, 385, 199], "900 K": [824, 625, 427, 232]}}, "conductivity_over_relaxation_time_1e18_per_ohm_m_s": {"300 K": [0.017, 0.17, 1.6, 12], "600 K": [0.01, 0.1, 1.0, 9.0], "900 K": [0.008, 0.08, 0.79, 7.5]}, "conductivity_over_relaxation_time_by_axis_1e18_per_ohm_m_s": {"a": {"300 K": [0.016, 0.16, 1.6, 13], "600 K": [0.011, 0.11, 1.1, 9.7], "900 K": [0.0087, 0.087, 0.86, 8.2]}, "c": {"300 K": [0.018, 0.18, 1.6, 11], "600 K": [0.0091, 0.091, 0.89, 7.7], "900 K": [0.0065, 0.065, 0.65, 6.0]}}, "fermi_level_below_the_valence_band_top_eV": {"300 K": [-0.11, -0.05, 0.01, 0.09], "600 K": [-0.33, -0.21, -0.09, 0.04], "900 K": [-0.57, -0.39, -0.21, -0.02]}, "conductivity_mass_in_electron_masses": {"300 K": [1.7, 1.7, 1.8, 2.3], "600 K": [2.8, 2.8, 2.8, 3.1], "900 K": [3.5, 3.5, 3.6, 3.8]}, "seebeck_mass_in_electron_masses": {"300 K": [3.9, 4.0, 4.4, 5.9], "600 K": [5.3, 5.3, 5.3, 5.4], "900 K": [5.1, 5.1, 5.1, 5.0]}, "highest_power_factor_over_relaxation_time_1e10_W_per_m_K2_s": {"300 K": 27, "600 K": 41, "900 K": 48}, "doping_at_that_power_factor_per_cm3": {"300 K": 1e+21, "600 K": 1e+21, "900 K": 1e+21}, "seebeck_coefficient_at_that_power_factor_microvolt_per_K": {"300 K": 146, "600 K": 214, "900 K": 254}, "gap_of_these_bands_eV": 2.42}, "structure": {"cell": {"a": 5.538, "c": 10.63}, "sites": [["Ag", "2a", 0, 0, 0], ["Zn", "4d", 0, 0.5, 0.25], ["Al", "2b", 0, 0, 0.5], ["S", "8i", 0.2292, 0.2292, 0.3711]], "relaxed_in": "r²SCAN", "starting_structure": "a calculated one from the Alexandria database"}, "ground_state": {"method": "r²SCAN", "program": "dft", "energy_above_hull_meV_per_atom": 13, "magnetic_order": "none"}, "notes_on_the_results": {"notes": ["The bands have a gap of 2.42 eV, against a gap of 2.42 eV without spin–orbit coupling.", "Within 0.3 eV of their top, the valence bands have maxima at Γ (one valley), at a point near k = (0.57, 0, 0.01) (4 valleys, in one spin–orbit branch, 0.10 eV lower), at Γ (one valley, shared by 2 bands, 0.12 eV lower) and at the zone-boundary point k = (0.5, 0.5, 0) (2 valleys, 0.15 eV lower). Here k is in the reciprocal axes of the conventional cell. Valleys with a barrier of under 15 meV between them count as one. Where the coupling parts the spins, a valley that is named for a point may lie beside it.", "The highest power factor is sought among the dopings of 10¹⁷ to 10²¹ per cm³ that give the coefficient the carriers' own sign, and leave the Fermi level within 0.5 eV of the gap. At 300, 600 and 900 K it is still rising at one of those limits."], "on_the_method": {"known_error": "In our only tests with gaps over 1 eV in r²SCAN, on three oxides and TiCoSb, whose gaps reach 2.2 eV, it fell short of all 14 measured coefficients, typically by a third."}}, "run_times": {"this_property": ["r²SCAN+SOC single point with band energies, 3 runs (8 atoms, 75 k-points): from 12 s (bands at 30 k-points) to 23 s (bands at 112 k-points) on 16 vCPUs (AMD EPYC), summing to 49 s.", "BoltzTraP2, band interpolation and Boltzmann transport (8 atoms, 12 bands, 169 irreducible k-points): 5 s on 4 vCPUs (AMD EPYC).", "BoltzTraP2, band interpolation and search for valleys (8 atoms, 12 bands, 169 irreducible k-points): 2 s on 4 vCPUs (AMD EPYC).", "Together these used 14 vCPU-minutes."]}}